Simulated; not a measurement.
{"film": "amorphous In–Ga oxide (In:Ga = 1:2)", "defect": "an oxygen vacancy", "method": "Plane-wave PAW DFT in VASP 6.6.1, with the potentials In_d, Ga_d_GW, Zn, O and H, at 450 eV, in a periodic amorphous cell of about 72 metal atoms, made self-consistent at the one k-point (¼, ¼, ¼). Each run begins with a rough one in PBEsol, which in a charged cell gives a BRMIX warning, as it starts from neutral atoms. Every run is a single point at a structure that r²SCAN relaxed in our DFT code, in a cell that a learned potential had quenched. A defect's structure is a minimum from a search about one site. It needn't be the lowest there, nor its charge the stable one. The cell has one defect for about 100 O, and a uniform background cancels any charge. Its O are matched to the perfect film's by the least movement, which also names any vacant site, and a distance from the defect is from the nearest of that site and its H. r²SCAN and LAK are meta-GGAs, and HSE06 is a screened hybrid. A shift is a core electron's binding energy, as XPS sees it, less its element's mean in the perfect cell. An initial-state shift has no hole, and is that of the depth of r²SCAN's 1s level, for the metals too. A shift with the hole comes from the cost in total energy of taking an electron from one atom's O 1s, In 3d, Ga 2p or Zn 2p shell and out of the cell, while the valence electrons relax, without spin, and the atoms and the other core electrons are held. That cost less the 1s level's depth is set against its mean over eight O, or two atoms of that metal, drawn at random from the perfect cell, and the difference is added to the initial-state shift. A defect's cell is aligned with the perfect one on the levels of the half of the atoms that lie furthest from the defect. The atoms described are any hydroxyl's O, the nearest metal to any H on metal and, where electrons are trapped, the nearby metal or pair of metals whose spheres gain most s electrons in r²SCAN. Beside an H, those must also match the metals that hold the electrons in our DFT code. If that leaves no O or no metal, the most changed one is added, which is that within 4 Å whose 1s level the defect moves most, up or down. In, Ga and Zn count as bonded to O within 2.65, 2.35 and 2.5 Å, and to H within 2.45, 2.2 and 2.25, and H to O within 1.3.", "film's_making": "The film is modelled by 8 cubic, periodic and stoichiometric cells of 180 atoms, with no surface and no hydrogen of their own. A learned potential cooled each from a melt, at 10 K/ps from 1,900 to 700 K, at no pressure. r²SCAN relaxed the cells to zero pressure, though a cube keeps a shear stress of about 1 GPa, and aged them: it put a vacancy (neutral, and +2) or a proton at each O, or a hydride beside each metal atom, relaxed, undid that and relaxed again, and kept any form that was over 0.04 eV lower with no O–O or metal–metal bond. A wider search can still find lower ones. A sputtered or ALD film isn't made so, and its structure may differ.", "known_errors": "An initial-state shift can have the wrong sign beside a defect: in our first 450 or so defects, r²SCAN's hole added 0.4 to 1.0 eV at a hydroxyl, and took 0.3 to 1.0 eV from a metal with trapped electrons, 0.2 ± 0.1 from a hydride's metal and 0.1 ± 0.2 from an O beside a vacancy. Beside a charged defect that was alone, with no free carriers, the shifts would be roughly 0.2 eV higher for each positive charge and lower for each negative one, which can be 100% of them, and that isn't added. The few drawn atoms leave the zero of the shifts with a hole unsure by about 0.04 eV, or 8% of a shift of 0.5 eV. In five defects' cells, a cutoff of 600 eV or four k-points moved r²SCAN's shifts by at most 0.01 eV, or 2% of their mean size. Between gases, such shifts were within about 5% of those of PySCF with all electrons, though each metal had only two or three gases. No larger cell was tried, and no second code has repeated a film.", "lab_check": "Against hydroxyls' measured O 1s shifts in eight crystalline hydroxides and oxyhydroxides, r²SCAN's were 14% (0.16 eV) off on average, mostly too small, which passes our bar of 25%. LAK's and HSE06's were 12% off. In amorphous InGaZnO₄, ZnGa₂O₄ and ZnAl₂O₄, seven separations of O 1s from a metal's line, less the same in that metal's own oxide, were 92% (0.23 eV) off in r²SCAN, which misses that bar, though the sources themselves scatter by 0.1 to 0.3 eV. The shifts of metal–metal bonds in GaSe and InSe had the right sign and were 33% too small, but are too few for a test. No shift at a vacancy or a hydride was checked.", "series": "XPS shifts: oxygen vacancies in amorphous In–Ga oxide (In:Ga = 1:2)", "cell": {"name": "cell 7, site 105", "atoms_with_no_defect": "In24 Ga48 O108", "side_Å": 13.11, "film's_density_g/cm³": 5.82}, "charge": "0", "metals_about_the_vacant_site_in_the_perfect_film": "Ga3", "atoms_within_4_Å_of_the_defect_or_described_below,_by_their_numbers_in_this_cell,_xyz_in_Å": "the vacant site: 0.00 0.00 0.00; Ga 68: 1.12 0.66 -0.72; Ga 57: -0.42 -1.41 -0.23; O 86: -2.03 -1.00 0.66; Ga 67: -2.15 0.86 0.77; O 151: -1.43 2.18 -0.32; O 78: -1.24 1.06 2.36; O 87: 2.88 -0.18 -0.08; O 135: 1.42 0.01 -2.53; O 165: 0.56 -2.76 0.74; O 147: 1.40 2.46 -0.97; Ga 56: 2.26 -1.81 0.88; Ga 42: 0.00 -0.14 3.02; O 160: -0.42 -2.33 -1.96; O 142: 1.68 -0.84 2.48; O 144: 1.07 2.40 1.68; Ga 49: 0.01 3.19 0.35; O 84: -1.40 0.17 -3.06; Ga 29: -0.04 -0.95 -3.24; O 124: 2.62 -2.58 -0.97; O 129: -0.81 -1.74 3.33", "atoms": [{"line": "O 1s of atom 144", "is": "the most changed O within 4 Å", "neighbours_(and_how_many_O_each_metal_has)": "Ga at 1.88 Å (5 O), In at 2.06 Å (6 O), In at 2.17 Å (6 O)", "from_the_defect_Å": 3.12, "in_the_perfect_film": "Ga at 1.84 Å (4 O), Ga at 2.08 Å (5 O), In at 2.11 Å (6 O)", "moved_from_there_Å": 0.66, "initial-state_shift_in_r²SCAN_eV": -0.59, "of_which_the_change_from_the_perfect_film_eV": -0.67, "shift_with_the_hole_eV": {"r²SCAN": -0.93, "LAK": -0.97, "HSE06": -0.94}}, {"line": "Ga 2p of atom 68", "is": "a metal with a share of the trapped electrons", "neighbours": "O at 1.84, 1.95 and 2.05 Å; nearest metal Ga at 2.63 Å", "from_the_defect_Å": 1.49, "in_the_perfect_film": "O at 1.85, 1.86, 1.98, 2.08 and 2.10 Å; nearest metal Ga at 2.96 Å", "moved_from_there_Å": 0.53, "s_electrons_gained_in_r²SCAN": 0.13, "initial-state_shift_in_r²SCAN_eV": 0.35, "of_which_the_change_from_the_perfect_film_eV": 0.24, "shift_with_the_hole_eV": {"r²SCAN": -0.15, "LAK": -0.13, "HSE06": -0.16}}, {"line": "Ga 2p of atom 57", "is": "a metal with a share of the trapped electrons", "neighbours": "O at 1.89, 1.93 and 1.96 Å; nearest metal Ga at 2.63 Å", "from_the_defect_Å": 1.49, "in_the_perfect_film": "O at 1.85, 1.87, 1.88 and 1.89 Å; nearest metal Ga at 2.90 Å", "moved_from_there_Å": 0.42, "s_electrons_gained_in_r²SCAN": 0.08, "initial-state_shift_in_r²SCAN_eV": 0.63, "of_which_the_change_from_the_perfect_film_eV": 0.2, "shift_with_the_hole_eV": {"r²SCAN": 0.15, "LAK": 0.17, "HSE06": 0.16}}], "other_atoms_within_4_Å": {"columns": "the atom (and its neighbours), its distance from the defect in Å, its initial-state shift in r²SCAN, and the change in that from the perfect film, in eV", "rows": ["O 86 (Ga3) 2.36 0.59 0.36", "Ga 67 (4 O, was 5 O) 2.45 -0.15 0.18", "O 151 (InGa2) 2.62 -0.32 0.08", "O 78 (InGa2) 2.87 -0.24 -0.07", "O 87 (InGa3) 2.89 0.71 -0.04", "O 135 (In2Ga2) 2.90 0.51 0.47", "O 165 (In2Ga2) 2.91 0.39 -0.06", "O 147 (Ga3, was InGa2) 3.00 -0.66 0.17", "Ga 56 (5 O) 3.02 0.25 -0.04", "Ga 42 (4 O) 3.02 -0.07 0.01", "O 160 (InGa3) 3.07 0.64 -0.09", "O 142 (Ga3) 3.11 0.23 0.04", "Ga 49 (5 O, was 4 O) 3.21 -0.69 -0.34", "O 84 (Ga2) 3.37 -0.73 0.09", "Ga 29 (4 O) 3.38 -0.07 0.12", "O 124 (In3Ga) 3.81 -0.04 -0.08", "O 129 (In2Ga) 3.85 -0.29 0.03"]}, "initial-state_shifts_in_r²SCAN_of_the_cell's_107_O": {"mean_change_from_the_perfect_film_of_the_13_within_4_Å_eV": 0.02, "greatest_eV": {"here": 1.15, "at_the_same_sites_in_the_perfect_film": 1.1}, "number_over_+0.8_eV": {"here": 1, "at_the_same_sites_in_the_perfect_film": 2}}, "mean_seconds_for_one_hole_on_16_vCPUs,_with_the_last_two_starting_from_r²SCAN's_orbitals": {"the start in PBEsol": 281, "r²SCAN": 426, "LAK": 500, "HSE06": 2583}, "run_times": ["r²SCAN ground state, with core levels and field gradients, in VASP, 2 runs (179 to 180 atoms): 566 to 669 s each on 16 vCPUs (AMD EPYC, Intel Xeon).", "single points with a core hole in r²SCAN, then LAK, then HSE06, in VASP, 3 runs (179 atoms): 3,647 to 3,885 s each on 16 vCPUs (AMD EPYC, Intel Xeon).", "LAK ground state, with core levels and field gradients, in VASP (179 atoms): 871 s on 16 vCPUs (Intel Xeon).", "HSE06 ground state, with core levels and field gradients, in VASP (179 atoms): 3,633 s on 16 vCPUs (AMD EPYC)."]}